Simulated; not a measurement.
{"formula": "RbP2IO8", "space_group": "C2/m", "property": "orbital make-up of the electronic states", "method": {"name": "r²SCAN, with Löwdin's projections of the states", "program": "our DFT code", "known_error": "In our tests on 61 crystals, our DFT code and VASP agreed within 0.05 eV on a centre and 1 point on a share nine times in ten, but another choice of orbitals often changes a share by 10 to 60% of itself, and typically moves a centre by 0.1 eV, or by 0.3 for an early metal's d and 0.7 for a metal's p."}, "notes": ["Our DFT code projects the states on free atoms' orbitals, made orthogonal by Löwdin's method, and our own script averages over energy, so counts and shares are approximate.", "A shell's centre is the mean energy of the middle 80% of its filled states, over all its element's atoms, and its marks are the means around their 10% and 90% points. Its count includes its share of the bonds, so a formally empty shell has one too.", "What a shell has below the lowest energy that is counted, as in the 2s bands of N, O and F, is left out, so its count can be short.", "Energies are from the valence-band top, and states are counted down to −12 eV, or −17 for Rb 4p. A shell may have gaps between its marks, so its centre is a mean and needn't be a level. Weight in a distant band can pull a mark far out, and the centre too.", "The shares of the highest filled and the lowest empty state are means over any states that are degenerate with them. Those within 0.3 eV can differ, since a flatter band nearby can outweigh that state.", "The rest of the states lies in shells that aren't named, such as most elements' outer s, or in no orbital, as between the atoms. Most metals' empty p shells aren't projected on, so their neighbours' counts and shares take in part of that weight.", "These states are calculated without spin–orbit coupling, which would split I 5p and Rb 4p.", "The remaining notes are on the crystal's structure and ground state.", "The gap in r²SCAN is typically 20 to 30% too narrow, by our tests.", "With spin–orbit coupling a gap in r²SCAN is usually too narrow, so it needn't be nearer the real one than the gap without."], "values": {"filled_shells": {"Rb 4p": {"electrons_per_atom": 6.0, "centre_eV": -8.22, "lower_mark_eV": -8.3, "upper_mark_eV": -8.0}, "P 3p": {"electrons_per_atom": 1.1, "centre_eV": -5.33, "lower_mark_eV": -8.5, "upper_mark_eV": -2.1}, "I 5p": {"electrons_per_atom": 2.1, "centre_eV": -7.81, "lower_mark_eV": -9.9, "upper_mark_eV": -3.4}, "O 2p": {"electrons_per_atom": 4.9, "centre_eV": -3.28, "lower_mark_eV": -7.5, "upper_mark_eV": -0.9}}, "shares_within_0.3_eV_of_the_valence_band_top_percent": {"O 2p": 83, "the rest": 17}, "shares_within_0.3_eV_of_the_conduction_band_bottom_percent": {"I 5p": 52, "O 2p": 28, "P 3p": 4, "the rest": 16}, "shares_of_the_highest_filled_state_percent": {"O 2p": 83, "the rest": 17}, "shares_of_the_lowest_empty_state_percent": {"I 5p": 52, "O 2p": 22, "P 3p": 3, "the rest": 23}}, "structure": {"cell": {"a": 8.272, "b": 5.333, "c": 8.547, "beta": 95.64}, "sites": [["Rb", "2a", 0, 0, 0], ["P", "4i", 0.3742, 0, 0.6992], ["I", "2c", 0, 0, 0.5], ["O", "4i", 0.2488, 0, 0.5492], ["O", "4i", 0.3094, 0, 0.854], ["O", "8j", 0.0152, 0.2639, 0.3201]], "relaxed_in": "r²SCAN", "starting_structure": "a calculated one from the Alexandria database"}, "ground_state": {"method": "r²SCAN", "program": "our DFT code", "energy_above_hull_meV_per_atom": 32, "magnetic_order": "none"}, "notes_on_the_results": {"notes": ["The highest energy at which Rb 4p holds most of the states is −8.04 eV, with no empty range between that and the next filled states."]}, "run_times": {"this_property": ["Our DFT code, r²SCAN single point with density of states (12 atoms, 108 k-points, 1,183-point k-mesh for the density of states): 48 s on 16 vCPUs (Intel Xeon)."]}}